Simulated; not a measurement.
{"formula": "Li3AsO4", "space_group": "Pmn2_1", "property": "Seebeck coefficient against doping and temperature", "of": {"carriers": "holes"}, "method": {"name": "Boltzmann equation at a constant relaxation time, on r²SCAN's bands with spin–orbit coupling", "program": "The DFT code and BoltzTraP2 26.3.1", "known_error": "In our only tests with gaps over 1 eV in r²SCAN, on three oxides and TiCoSb, whose gaps reach 2.2 eV, it fell short of all 14 measured coefficients, typically by a third."}, "notes": ["BoltzTraP2 interpolated the bands from 113 k-points that symmetry leaves distinct, and misses further points near the edges by about 2 meV.", "Each mass is that of one parabolic band with as many holes and the same conductivity or Seebeck coefficient.", "The values without an axis are for grains of all orientations side by side.", "While one sign of carrier conducts, the coefficient depends on how the relaxation time changes with energy, and not on its length. The second set of values has scattering in proportion to the density of states, which in doped crystals missed measurements by more, nearly always falling short, and sometimes had the wrong sign.", "Doping only moves the Fermi level in the static crystal's bands, which is crude at 10²¹ per cm³. Phonon drag and polarons are left out, and whether the crystal can be so doped or so heated isn't calculated.", "The remaining notes are on the crystal's structure and ground state.", "The gap in r²SCAN is typically 20 to 30% too narrow, by our tests."], "caution": "Some of these results are doubtful; see the notes after them.", "values": {"net_doping_per_cm3": [1e+18, 1e+19, 1e+20, 1e+21], "seebeck_coefficient_microvolt_per_K": {"300 K": [696, 499, 308, 153], "600 K": [834, 636, 439, 249], "900 K": [894, 696, 498, 302]}, "seebeck_coefficient_with_scattering_by_density_of_states_microvolt_per_K": {"300 K": [591, 394, 201, 36], "600 K": [726, 528, 330, 141], "900 K": [801, 603, 405, 211]}, "seebeck_coefficient_by_axis_microvolt_per_K": {"a": {"300 K": [689, 492, 300, 145], "600 K": [820, 621, 424, 234], "900 K": [880, 682, 484, 289]}, "b": {"300 K": [682, 485, 293, 136], "600 K": [819, 620, 423, 234], "900 K": [884, 685, 487, 292]}, "c": {"300 K": [719, 522, 331, 178], "600 K": [861, 662, 465, 274], "900 K": [912, 714, 515, 319]}}, "conductivity_over_relaxation_time_1e18_per_ohm_m_s": {"300 K": [0.0061, 0.06, 0.58, 4.4], "600 K": [0.0027, 0.027, 0.27, 2.5], "900 K": [0.0018, 0.018, 0.17, 1.7]}, "conductivity_over_relaxation_time_by_axis_1e18_per_ohm_m_s": {"a": {"300 K": [0.0077, 0.077, 0.74, 5.5], "600 K": [0.0032, 0.032, 0.31, 2.8], "900 K": [0.0019, 0.019, 0.19, 1.8]}, "b": {"300 K": [0.0051, 0.051, 0.48, 3.5], "600 K": [0.002, 0.02, 0.2, 1.8], "900 K": [0.0012, 0.012, 0.12, 1.1]}, "c": {"300 K": [0.0054, 0.054, 0.52, 4.4], "600 K": [0.003, 0.03, 0.3, 2.8], "900 K": [0.0021, 0.021, 0.21, 2.1]}}, "fermi_level_below_the_valence_band_top_eV": {"300 K": [-0.14, -0.08, -0.02, 0.05], "600 K": [-0.38, -0.26, -0.14, -0.01], "900 K": [-0.64, -0.46, -0.28, -0.1]}, "conductivity_mass_in_electron_masses": {"300 K": [4.6, 4.7, 4.8, 6.4], "600 K": [10, 10, 10, 11], "900 K": [16, 16, 16, 17]}, "seebeck_mass_in_electron_masses": {"300 K": [4.8, 4.8, 5.0, 6.3], "600 K": [7.0, 7.0, 7.0, 7.3], "900 K": [7.4, 7.4, 7.4, 7.4]}, "highest_power_factor_over_relaxation_time_1e10_W_per_m_K2_s": {"300 K": 10, "600 K": 15, "900 K": 15}, "doping_at_that_power_factor_per_cm3": {"300 K": 1e+21, "600 K": 1e+21, "900 K": 1e+21}, "seebeck_coefficient_at_that_power_factor_microvolt_per_K": {"300 K": 153, "600 K": 249, "900 K": 302}, "gap_of_these_bands_eV": 5.24}, "structure": {"cell": {"a": 6.25, "b": 5.366, "c": 4.943}, "sites": [["Li", "2a", 0, 0.1655, 0], ["Li", "4b", 0.2478, 0.331, 0.4999], ["As", "2a", 0, 0.8296, 0.4924], ["O", "2a", 0, 0.1285, 0.602], ["O", "2a", 0, 0.8245, 0.1498], ["O", "4b", 0.2219, 0.6804, 0.6047]], "relaxed_in": "r²SCAN", "starting_structure": "a calculated one from the Materials Project"}, "ground_state": {"method": "r²SCAN", "program": "dft", "energy_above_hull_meV_per_atom": 0, "magnetic_order": "none"}, "notes_on_the_results": {"notes": ["The bands have a gap of 5.24 eV, against a gap of 5.24 eV without spin–orbit coupling.", "Within 0.3 eV of their top, the valence bands have maxima at the zone-boundary point k = (0, 0.5, 0) (one valley), at a point near k = (0, 0.01, 0.36) (2 valleys, 0.06 eV lower), at the zone-boundary point k = (0, 0, 0.5) (one valley, in one spin–orbit branch, 0.12 eV lower), at a point near k = (0.5, 0.42, 0.33) (2 valleys, 0.16 eV lower) and further off at other points. Here k is in the reciprocal axes of the conventional cell. Valleys with a barrier of under 15 meV between them count as one. Where the coupling parts the spins, a valley that is named for a point may lie beside it.", "The highest power factor is sought among the dopings of 10¹⁷ to 10²¹ per cm³ that give the coefficient the carriers' own sign, and leave the Fermi level within 0.5 eV of the gap. At 300, 600 and 900 K it is still rising at one of those limits."]}, "run_times": {"this_property": ["r²SCAN+SOC single point with band energies, 3 runs (16 atoms, 72 k-points): from 16 s (bands at 21 k-points) to 32 s (bands at 78 k-points) on 16 vCPUs, summing to 69 s.", "BoltzTraP2, band interpolation and Boltzmann transport (16 atoms, 28 bands, 113 irreducible k-points): 10 s on 4 vCPUs (Intel Xeon).", "BoltzTraP2, band interpolation and search for valleys (16 atoms, 28 bands, 113 irreducible k-points): 4 s on 4 vCPUs (Intel Xeon).", "Together these used 19 vCPU-minutes."]}}